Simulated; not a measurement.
{"formula": "Ti2Se3", "space_group": "R-3c", "property": "relaxed structure and formation energy", "method": {"name": "r²SCAN", "program": "dft", "known_error": "On compounds other than oxides and halides in our tests, it missed measured formation enthalpies by 0.06 eV per atom and volumes by 1.6% on average. Its competing phases and elements may have used any of our builds. Put on one zero, their energies agreed within 0.13 meV per atom in nine of ten, but about one magnetic run in fifty ended in another state."}, "notes": ["A learned potential took the relaxation's first steps, and DFT finished it. No distortion of lower symmetry was looked for, except any that an order of spins or orbitals brings, so the crystal may be unstable against one.", "The hull is built from a list of measured and predicted phases of these elements, in the same method. Most of those were relaxed by a learned potential and then loosely by DFT, which in a few left the potential's cell as it was.", "In our tests the cohesive energies of 22 transition metals missed by 0.4 eV per atom on average, and a compound carries its elements' errors in proportion.", "The formation energy is relative to ω-Ti (lower in r²SCAN than its usual form) and trigonal Se.", "Without a U, r²SCAN can turn an insulating sulfide or selenide with moments into a metal, as r²SCAN did GaV₄S₈ in our tests, though most such metals had no gap in HSE06 either.", "r²SCAN can give a metal moments that are too large, or that the real one lacks, and can choose the wrong order."], "caution": "Some of these results are doubtful; see the notes after them.", "structure": {"cell": {"a": 6.331, "c": 18.106}, "sites": [["Ti", "12c", 0, 0, 0.1636], ["Se", "18e", 0.3305, 0, 0.25]], "relaxed_in": "r²SCAN", "before_relaxation": {"source": "a calculated one from the Alexandria database", "space_group": "R-3c", "cell": {"a": 6.359, "c": 17.764}, "sites": [["Ti", "12c", 0, 0, 0.1689], ["Se", "18e", 0.336, 0, 0.25]]}}, "values": {"formation_energy_eV_per_atom": -1.308, "energy_above_hull_meV_per_atom": 51, "cohesive_energy_eV_per_atom": 4.7, "band_gap_eV": 0.0, "states_at_fermi_level_per_eV_per_atom": 0.21, "unenhanced_sommerfeld_coefficient_mJ_per_K2_per_mol_of_atoms": 0.49, "density_g_per_cm3": 5.27, "volume_Å3_per_atom": 20.95, "magnetic_order": "ferromagnetic", "kind_of_order_is_decided_in_this_method": true, "net_moment_μB_per_formula_unit": 2.0, "dimensions_of_bonding": 3, "is_polar": false, "nearest_neighbours_Å": {"Ti–Se": 2.57}, "neighbours": {"Ti": "6 Se (3 at 2.57 and 3 at 2.61 Å) and 1 Ti at 3.13 Å [TiSe₆ octahedron]", "Se": "4 Ti (2 at 2.57 and 2 at 2.61 Å)"}, "lowest_mixture_of_other_formulas": [{"formula": "Ti5Se8", "space_group": "C2/m", "share_of_atoms": 0.65, "formation_energy_eV_per_atom": -1.353, "structure_is_by_analogy": true}, {"formula": "Ti3Se4", "space_group": "P6_3/m", "share_of_atoms": 0.35, "formation_energy_eV_per_atom": -1.366, "structure_is_from": "the Materials Project"}], "energy_above_that_mixture_meV_per_atom": 50}, "notes_on_the_results": {"notes": ["The states at the Fermi level are averaged over about 0.1 eV. Its bands overlap so little that this average may be what gives it most of them, so they and the Sommerfeld coefficient are only rough.", "Through its 6 Se, Ti shares a face with 1 Ti, edges with 3 Ti, and corners with 9 Ti (Ti–Se–Ti 131 to 132°).", "The crystal lies 51 meV per atom above another structure of this formula, one from OQMD in space group P2_1/m. That structure has a formation energy of −1.359 eV per atom and 20.8 Å³ per atom, and is listed with 10 atoms in its primitive cell. On its own mesh of k-points, that structure's gap is zero in r²SCAN (a full calculation may find another magnetic order, and a gap that differs by about 1 eV).", "The Ti ions lie on a symmetry axis and, by a rough count from the net moment, may have their d level partly filled, and no run started from a Jahn–Teller distortion that alternates from ion to ion. So r²SCAN could have missed a gap that needs such a distortion, or an order of the orbitals or charges.", "It has no gap, as the valence and conduction bands overlap, by at least 0.18 eV."]}, "run_times": {"relaxation_and_ground_state": ["The learned potential PET-MAD, first guess at the structure, which DFT may not use (10 atoms): 11 s on 4 vCPUs (Intel Xeon).", "r²SCAN single point, 14 runs (10 atoms): from 12 s (6×6×6 k-mesh, light settings) to 52 s (245 k-points, spin-polarised, light settings) on 4 vCPUs (Intel Xeon), summing to 5.4 min.", "r²SCAN single point, 12 runs (spin-polarised): from 8 s (10 atoms, 245 k-points, light settings) to 2.6 min (40 atoms, 80 k-points, light settings) on 16 vCPUs, summing to 8.2 min.", "r²SCAN relaxation, 11 runs: from 8 s (10 atoms, 200 k-points, 8 steps) to 2.2 min (40 atoms, 48 k-points, spin-polarised, 9 steps) on 16 vCPUs, summing to 6.5 min.", "r²SCAN single point with band energies, 5 runs (10 atoms, 448 k-points, spin-polarised): from 13 s (bands at 25 k-points) to 30 s (bands at 162 k-points) on 16 vCPUs, summing to 96 s.", "Together these used 4.7 vCPU-hours."]}}